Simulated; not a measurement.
{"formula": "LiPF6", "space_group": "R-3", "property": "phonon spectrum", "method": {"name": "harmonic phonons by finite displacements in r²SCAN", "program": "The DFT code for the forces and phonopy 4.13 for the interpolation, with our own scripts for the force constants and sums", "known_error": "In our tests of r²SCAN on insulators without moments, the highest optical frequency at Γ, without any longitudinal shift, was typically 1.3% from the measured one (91 crystals) and the entropy at 298 K 1.2% (62), with nine in ten within about 6 and 4%, but one soft polar mode was 30% too low."}, "notes": ["The force constants are from frozen waves at 8 distinct wavevectors, on a superlattice that is at least 14 Å across.", "The LO–TO splitting is from Born charges and ε∞ found by perturbation theory with r²SCAN.", "The optical frequencies at Γ are without the shift of the longitudinal modes.", "The sums over the modes are given whether or not the crystal survives to each temperature, and leave out anharmonicity and thermal expansion.", "An instability between the calculated wavevectors could be missed, as could a weak one to a uniform strain.", "The Debye temperature is that of a Debye spectrum with the same mean frequency, and can lie far from the usual one, which rests on the sound waves.", "The dispersion's lines are in the reciprocal axes of the conventional cell, and run from Γ up to the wave that doubles the primitive cell. A point with * is interpolated, which is least sure for the lowest branches, and can make a real mode imaginary. At ζ = 0 the longitudinal modes have their shift for that direction.", "Wavevectors q are in the reciprocal axes of the conventional cell.", "The remaining notes are on the crystal's structure and ground state.", "The gap of a halide in r²SCAN is typically 25 to 35% too narrow, by our tests."], "values": {"has_imaginary_modes": false, "highest_frequency_cm-1": 934, "optical_frequencies_at_gamma_cm-1": [102, 102, 124, 266, 272, 272, 309, 309, 324, 468, 469, 469, 551, 551, 551, 555, 555, 747, 799, 799, 810], "highest_longitudinal_frequency_at_gamma_cm-1": 934, "frequencies_at_zone_boundary_cm-1": {"q = (1/2, 0, 1/2)": [81, 91, 95, 102, 104, 129, 281, 284, 306, 316, 320, 366, 460, 466, 474, 544, 550, 561, 563, 571, 746, 791, 801, 916], "q = (0, 0, 3/2)": [81, 81, 100, 100, 113, 132, 281, 281, 314, 314, 322, 376, 466, 466, 469, 548, 548, 555, 562, 562, 746, 793, 793, 932], "q = (0, 1/2, 1)": [82, 87, 98, 108, 113, 126, 265, 267, 271, 316, 319, 327, 455, 461, 470, 549, 555, 560, 568, 601, 742, 824, 824, 873]}, "dispersion_cm-1": {"(ζ, 0, 0)": {"ζ = 0": [0, 0, 0, 102, 102, 124, 266, 272, 305, 309, 324, 375, 468, 469, 469, 551, 551, 551, 555, 567, 747, 799, 810, 927], "ζ = 3/8*": [68, 80, 90, 102, 104, 125, 274, 278, 308, 313, 320, 355, 461, 465, 472, 544, 551, 563, 563, 569, 745, 803, 806, 910], "ζ = 3/4": [76, 84, 96, 106, 112, 123, 269, 282, 312, 315, 322, 346, 462, 466, 468, 546, 552, 560, 566, 570, 745, 795, 831, 900], "ζ = 9/8*": [63, 75, 100, 103, 109, 123, 276, 277, 312, 314, 321, 361, 465, 467, 468, 550, 553, 554, 559, 568, 745, 801, 804, 921], "ζ = 3/2": [82, 87, 98, 108, 113, 126, 265, 267, 271, 316, 319, 327, 455, 461, 470, 549, 555, 560, 568, 601, 742, 824, 824, 873]}, "(ζ, ζ, 0)": {"ζ = 0": [0, 0, 0, 102, 102, 124, 266, 272, 305, 309, 324, 375, 468, 469, 469, 551, 551, 551, 555, 567, 747, 799, 810, 927], "ζ = 1/6*": [58, 65, 79, 100, 104, 126, 268, 277, 309, 311, 321, 360, 464, 468, 469, 546, 549, 560, 563, 567, 746, 797, 814, 914], "ζ = 1/4": [77, 88, 95, 104, 104, 124, 269, 282, 311, 313, 319, 346, 460, 467, 469, 544, 551, 559, 568, 575, 745, 796, 829, 897], "ζ = 1/3*": [89, 96, 102, 106, 114, 116, 268, 278, 308, 316, 318, 328, 458, 465, 468, 545, 555, 557, 568, 586, 744, 805, 848, 870], "ζ = 1/2": [82, 87, 98, 108, 113, 126, 265, 267, 271, 316, 319, 327, 455, 461, 470, 549, 555, 560, 568, 601, 742, 824, 824, 873]}, "(0, 0, ζ)": {"ζ = 0": [0, 0, 0, 102, 102, 124, 272, 272, 309, 309, 315, 394, 468, 469, 469, 551, 551, 555, 555, 557, 747, 799, 799, 934], "ζ = 3/8*": [25, 25, 49, 102, 102, 122, 274, 274, 310, 310, 316, 391, 469, 469, 469, 552, 552, 555, 555, 556, 747, 798, 798, 934], "ζ = 3/4*": [50, 50, 90, 102, 102, 120, 277, 277, 312, 312, 318, 385, 468, 468, 470, 551, 551, 555, 557, 557, 746, 797, 797, 933], "ζ = 9/8*": [72, 72, 102, 102, 111, 125, 280, 280, 313, 313, 320, 379, 466, 466, 469, 549, 549, 555, 560, 560, 746, 794, 794, 932], "ζ = 3/2": [81, 81, 100, 100, 113, 132, 281, 281, 314, 314, 322, 376, 466, 466, 469, 548, 548, 555, 562, 562, 746, 793, 793, 932]}}, "density_of_states": {"bin_width_cm-1": 50, "percent_of_modes": [1, 10, 14, 0, 0, 9, 15, 1, 0, 12, 5, 16, 0, 0, 4, 1, 7, 2, 2]}, "mean_frequency_cm-1": 412, "mean_frequency_by_element_cm-1": {"Li": 303, "P": 627, "F": 394}, "debye_temperature_of_the_mean_frequency_K": 790, "widest_gap_cm-1": 141, "branch_groups": [{"branches": 6, "range_cm-1": [0, 132], "kinetic_energy_percent": {"F": 88, "P": 11}}, {"branches": 6, "range_cm-1": [265, 394], "kinetic_energy_percent": {"F": 53, "Li": 47}}, {"branches": 3, "range_cm-1": [455, 474], "kinetic_energy_percent": {"F": 99}}, {"branches": 5, "range_cm-1": [543, 601], "kinetic_energy_percent": {"F": 88, "P": 10}}, {"branches": 1, "range_cm-1": [742, 747], "kinetic_energy_percent": {"F": 99}}, {"branches": 3, "range_cm-1": [791, 934], "kinetic_energy_percent": {"P": 60, "F": 39}}], "zero_point_energy_meV_per_atom": 76.6, "vibrational_free_energy_meV_per_atom": {"50 K": 76, "100 K": 74, "200 K": 65, "298 K": 50, "600 K": -32, "1000 K": -195}, "vibrational_entropy_J_per_K_mol_atoms": {"50 K": 1.7, "100 K": 5.3, "200 K": 12.3, "298 K": 18.5, "600 K": 32.8, "1000 K": 44.7}, "isochoric_heat_capacity_J_per_K_mol_atoms": {"50 K": 3.5, "100 K": 7.1, "200 K": 13.5, "298 K": 17.7, "600 K": 22.5, "1000 K": 24.0}, "isochoric_specific_heat_at_298_K_J_per_g_K": 0.93, "mean_on_site_force_constant_N_per_m": {"Li": 40, "P": 884, "F": 234}, "rms_displacement_along_one_axis_at_298_K_Å": {"Li": 0.14, "P": 0.097, "F": 0.129}, "rms_displacement_along_one_axis_at_0_K_Å": {"Li": 0.094, "P": 0.044, "F": 0.064}, "rms_displacement_by_axis_at_298_K_Å": {"Li": {"c": 0.138, "perpendicular to c": 0.14}, "P": {"c": 0.093, "perpendicular to c": 0.099}, "F": {"c": 0.127, "perpendicular to c": 0.13}}}, "structure": {"cell": {"a": 4.843, "c": 12.631}, "sites": [["Li", "3a", 0, 0, 0], ["P", "3b", 0, 0, 0.5], ["F", "18f", 0.0418, 0.4189, 0.2405]], "relaxed_in": "r²SCAN", "starting_structure": "a calculated one from the Materials Project"}, "ground_state": {"method": "r²SCAN", "program": "dft", "energy_above_hull_meV_per_atom": 0, "magnetic_order": "none"}, "notes_on_the_results": {"notes": ["The zone's boundary is listed only where a wave doubles the cell. The softest mode there has 81% of its kinetic energy on F and 19% on P."]}, "run_times": {"this_property": ["r²SCAN single point, 43 runs: from 9 s (8 atoms, 128 k-points) to 22 s (16 atoms, 64 k-points) on 4 vCPUs (AMD EPYC), summing to 11 min.", "r²SCAN single point, 48 runs (32 atoms, 32 k-points): 8 to 16 s each on 16 vCPUs (AMD EPYC), summing to 9.2 min.", "r²SCAN DFPT permittivity and Born charges with their ground state (8 atoms, 5×5×5 k-mesh, further k-points of its own for the field's response): 7 s on 16 vCPUs (AMD EPYC).", "phonopy, phonon spectrum and thermal properties from given force constants (8 atoms): 6 s on 4 vCPUs (AMD EPYC).", "phonopy, phonon density of states from given force constants (8 atoms): 4 s on 4 vCPUs (AMD EPYC).", "phonopy, phonon dispersion from given force constants (8 atoms): 2 s on 4 vCPUs (AMD EPYC).", "Together these used 3.2 vCPU-hours."]}}